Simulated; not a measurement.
{"formula": "Ba3SrY2Sb2O12", "space_group": "R3", "property": "band gap under pressure", "method": {"name": "r²SCAN, from cells of slightly less and more volume with the shape and atoms relaxed, at 0 K", "program": "dft", "known_error": "In our tests of r²SCAN on nine mostly stiff crystals without moments, the gap's dE/d ln V was on average 1.0 eV from the measured one and its dE/dP 7 meV per GPa, though a soft crystal's error per GPa can be many times that."}, "notes": ["The slopes leave out spin–orbit coupling, which can change them.", "The remaining notes are on the crystal's structure and ground state.", "The gap in r²SCAN is typically 20 to 30% too narrow, by our tests."], "structure": {"cell": {"a": 5.944, "c": 28.988}, "sites": [["Ba", "3a", 0, 0, 0], ["Ba", "3a", 0, 0, 0.2497], ["Ba", "3a", 0, 0, 0.4997], ["Sr", "3a", 0, 0, 0.7484], ["Y", "3a", 0, 0, 0.3754], ["Y", "3a", 0, 0, 0.874], ["Sb", "3a", 0, 0, 0.1241], ["Sb", "3a", 0, 0, 0.6252], ["O", "9b", 0.0187, 0.5349, 0.2522], ["O", "9b", 0.0213, 0.5629, 0.7515], ["O", "9b", 0.1404, 0.3517, 0.8301], ["O", "9b", 0.1499, 0.3545, 0.3319]], "relaxed_in": "r²SCAN", "starting_structure": "a calculated one from the Materials Project"}, "values": {"gap_slope_with_pressure_meV_per_GPa": 75.2, "gap_slope_with_log_volume_eV": -10.7, "least_direct_gap_slope_with_log_volume_eV": null, "hydrostatic_bulk_modulus_GPa": 143}, "ground_state": {"method": "r²SCAN", "program": "dft", "energy_above_hull_meV_per_atom": 9, "band_gap_eV": 4.75, "band_gap_with_spin_orbit_eV": 4.76, "magnetic_order": "none"}, "notes_on_the_results": {"notes": ["With 2% less and more volume (steps of 0.02 in ln V), and the shape and atoms relaxed, the pressure changes by +2.98 and −2.72 GPa, which is a bulk modulus of 143 GPa. Each 1% of volume changes a by 0.32% and c by 0.36%.", "The r²SCAN gap changes by +217 meV when squeezed and by −212 meV when stretched, so dE/d ln V is −10.71 eV and dE/dP is 75.2 meV per GPa.", "The least direct gap is given no slope, since the cell folds the bands of a smaller one.", "The remaining notes are on the crystal's structure and ground state.", "The crystal's relaxation began in space group P1 with 20 atoms in the primitive cell, and ended within 0.03 Å of the higher symmetry of space group R3."]}, "run_times": {"this_property": ["r²SCAN relaxation in a fixed cell, 11 runs (20 atoms, 140 k-points): from 41 s (1 step) to 92 s (6 steps) on 16 vCPUs, summing to 14 min.", "r²SCAN single point with band energies, 3 runs (20 atoms, 32 k-points, bands at 95 k-points): 25 to 29 s each on 16 vCPUs (AMD EPYC), summing to 80 s.", "Together these used 4.2 vCPU-hours."]}}